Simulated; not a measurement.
{"formula": "Y3Zn2In3", "space_group": "Cmcm", "property": "electric field gradients and quadrupole couplings", "method": {"name": "r²SCAN", "program": "dft", "known_error": "In our tests on 74 crystals, none a known magnet or with a U, 83 quadrupole couplings lay typically 10% from the measured ones, but small ones can be far off, and in four salts with nearly degenerate d orbitals Fe's Mössbauer splittings were mostly 1.6 to 3 times too large."}, "notes": ["The gradients are for atoms at rest. Vzz is the tensor's principal value of largest size. A coupling is the size of eQVzz/h, for the isotope's tabulated quadrupole moment Q (Stone, IAEA, INDC(NDS)-0833, 2021). A site's number counts its element's sites in the structure's order.", "Spin–orbit coupling is left out, which can move the gradients at and beside In. In our tests it moved some heavy elements' by next to nothing, and Bi's in Bi₂Se₃ by over half.", "The gradients are those of the magnetic state, whose order, uneven filling of the orbitals or slight distortion can give a site a gradient or an asymmetry that the structure's symmetry forbids. Where it makes a site's atoms differ, the largest is given. An NQR line leaves out the hyperfine field of that order, which would split it."], "caution": "Some of these results are doubtful; see the notes after them.", "structure": {"cell": {"a": 4.532, "b": 11.025, "c": 15.282}, "sites": [["Y", "4c", 0, 0.1432, 0.25], ["Y", "8f", 0, 0.4174, 0.1131], ["Zn", "8f", 0, 0.2909, 0.6063], ["In", "4c", 0, 0.854, 0.25], ["In", "8f", 0, 0.1217, 0.0387]], "relaxed_in": "r²SCAN", "starting_structure": "a calculated one from the Alexandria database"}, "values": {"sites": {"Y1": {"Vzz_1e21_V_per_m2": 3.35, "asymmetry": 0.46}, "Y2": {"Vzz_1e21_V_per_m2": 3.0, "asymmetry": 0.76}, "Zn": {"Vzz_1e21_V_per_m2": 2.69, "asymmetry": 0.11, "isotope": "67Zn", "quadrupole_coupling_size_MHz": 7.93, "highest_NQR_line_MHz": 2.37}, "In1": {"Vzz_1e21_V_per_m2": -8.34, "asymmetry": 0.86, "Vzz_axis": "along a", "isotope": "115In", "quadrupole_coupling_size_MHz": 156, "highest_NQR_line_MHz": 24.3}, "In2": {"Vzz_1e21_V_per_m2": 9.73, "asymmetry": 0.33, "Vzz_axis": "at 73° to its shortest bond (to Zn)", "isotope": "115In", "quadrupole_coupling_size_MHz": 182, "highest_NQR_line_MHz": 30.0}}}, "ground_state": {"method": "r²SCAN", "program": "dft", "energy_above_hull_meV_per_atom": 43, "magnetic_order": "ferromagnetic"}, "notes_on_the_results": {"notes": ["By Löwdin's projections, In1's p orbital along the axis of Vzz holds 1.01 electrons, and the two across it 0.96 each on average; In2's p orbital along the axis of Vzz holds 0.82 electrons, and the two across it 1.01 each on average. These counts move charge from anions to cations, so they compare only between sites with like neighbours, and to about 0.03 electron. In our tests an imbalance of under 0.2 electron followed the gradient poorly.", "At Y1, Y2 and Zn, a coarser mesh of k-points may change the gradient by up to a quarter, or by 0.04 × 10²¹ V/m² where it is small.", "Where the asymmetry is near 1, Vzz's sign and axis say little.", "The remaining notes are on the crystal's structure and ground state.", "DFT often gives a metal weak moments that the real one lacks, so this one's may not be real."]}, "run_times": {"this_property": ["r²SCAN single point with electric field gradients, 2 runs (16 atoms, spin-polarised): 94 s (288 k-points) and 2.0 min (480 k-points) on 16 vCPUs (Intel Xeon).", "r²SCAN single point (16 atoms, 300 k-points, spin-polarised): 2.1 min on 16 vCPUs (Intel Xeon).", "Together these used 91 vCPU-minutes."]}}